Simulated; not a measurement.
{"formula": "Na5InCl6", "space_group": "C2/m", "property": "band gap", "method": {"name": "HSE06, without phonons or spin–orbit coupling, but for the values that name the coupling", "program": "dft"}, "notes": ["Coordinates of k are in the reciprocal axes of the conventional cell."], "structure": {"cell": {"a": 7.039, "b": 12.16, "c": 6.996, "beta": 109.82}, "sites": [["Na", "2a", 0, 0, 0], ["Na", "4g", 0, 0.3384, 0], ["Na", "4h", 0, 0.168, 0.5], ["In", "2d", 0, 0.5, 0.5], ["Cl", "4i", 0.2329, 0, 0.7659], ["Cl", "8j", 0.2333, 0.1787, 0.2403]], "relaxed_in": "r²SCAN+rVV10", "starting_structure": "a calculated one from the Alexandria database"}, "values": {"band_gap_eV": 4.22, "gap_type": "direct", "valence_top_at": "zone-boundary point k = (0, 0, 0.5)", "conduction_bottom_at": "zone-boundary point k = (0, 0, 0.5)", "least_direct_gap_eV": 4.22, "band_gap_with_spin_orbit_eV": 4.2}, "ground_state": {"method": "r²SCAN+rVV10", "program": "dft", "energy_above_hull_meV_per_atom": 42, "band_gap_eV": 3.69, "magnetic_order": "none"}, "notes_on_the_results": {"notes": ["The valence bands are as high at a point near k = (0, 0.4, 0.5), to within 0.01 eV.", "The gap with spin–orbit coupling is HSE06's, less the 0.02 eV that the coupling takes from the gap in r²SCAN on this structure."], "on_the_method": {"known_error": "In our tests on ten ionic halides to which it gave 4 to 6 eV, HSE06 was 1.1 to 2.6 eV narrower than the measured band gap."}}, "run_times": {"this_property": ["HSE06 single point with band energies (12 atoms, 3×3×3 k-mesh, bands at 8 k-points): 10 s on 16 vCPUs (AMD EPYC).", "r²SCAN single point, 2 runs (12 atoms): 14 s (36 k-points) and 27 s (135 k-points) on 4 vCPUs (Intel Xeon).", "r²SCAN single point with band energies (12 atoms, 36 k-points, bands at 66 k-points): 4 s on 16 vCPUs (AMD EPYC).", "r²SCAN single point with band energies (12 atoms, 36 k-points, bands at 27 k-points): 20 s on 4 vCPUs (Intel Xeon).", "r²SCAN+SOC single point with band energies (12 atoms, 36 k-points, with a search for the band edges over many further k-points): 22 s on 16 vCPUs (Intel Xeon).", "Together these used 14 vCPU-minutes.", "Of these, the runs added for a study of the band edges with spin–orbit coupling (methods run: r²SCAN, r²SCAN+SOC) used 11 vCPU-minutes.", "A calculation may also rest on runs that weren't added for it."]}}